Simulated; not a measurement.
{"formula": "AgAlO2", "space_group": "R-3m", "property": "point defect", "of": {"defect": "interstitial Al"}, "method": {"name": "DD-RSH-CAM supercell at one k-point, with the atoms held where r²SCAN left them after a search in PBEsol, and corrected for its size", "program": "VASP 6.6.1, with our DFT code for the band gap and the permittivities, and pydefect 0.10.1 for the correction", "known_error": "This sort of defect wasn't checked systematically, but donors' levels deeper than 0.1 eV were 0.4 eV from measured ones on average, and anion vacancies' 0.2 eV."}, "notes": ["Charges from +3 to +1 were calculated, in a supercell of 72 atoms whose images lie 9.5 Å apart. There, at one mean-value k-point, away from Γ, VASP relaxed six defect structures with PBEsol, and then, with r²SCAN, the best at each charge that the defect held. A relaxation stops, often at its first step in the second functional, once it is predicted to gain under 4 meV more in the first or 8 meV in the second, and that gain is counted. One that runs out of steps may have up to 50 meV left. The size correction (after Kumagai and Oba) uses a static permittivity of 8.1 to 11.0 by axis.", "Each charge's spin was chosen in PBEsol, at a k-point that splits degenerate levels, so a higher one may be the true one. Only its likeliest places were calculated, so a lower one may have been missed. Only the nearest neighbours are listed, so longer bonds may be left out.", "In our tests on nine oxides of Zn, Cd or main-group metals, DD-RSH-CAM's gap was always wider than the measured one, by 0.7 eV on average. So this gap may be too wide, and levels may lie nearer one edge or both than is given.", "The remaining notes are on the crystal's structure and ground state.", "r²SCAN puts Cu's and Ag's filled d levels too high, so such a compound's gap is typically 0.8 to 1.5 eV too narrow, and can close."], "caution": "Some of these results are doubtful; see the notes after them.", "structure": {"cell": {"a": 2.88, "c": 18.39}, "sites": [["Ag", "3a", 0, 0, 0], ["Al", "3b", 0, 0, 0.5], ["O", "6c", 0, 0, 0.1148]], "relaxed_in": "r²SCAN", "starting_structure": "a calculated one from the Materials Cloud three-dimensional crystals database, as copied in the data set Massive Atomic Diversity"}, "values": {"host_band_gap_eV": 3.49, "stable_charges": [3, 2, 1, 0], "further_charges_may_be_stable": true, "transition_levels": [{"charges": "+3/+2", "above_valence_band_eV": 0.82, "below_conduction_band_eV": 2.68}, {"charges": "+2/+1", "above_valence_band_eV": 1.27, "below_conduction_band_eV": 2.23}, {"charges": "+1/0", "above_valence_band_eV": null, "below_conduction_band_eV": null}]}, "ground_state": {"method": "r²SCAN", "program": "our DFT code", "energy_above_hull_meV_per_atom": 0, "magnetic_order": "none"}, "notes_on_the_results": {"notes": ["VASP then ran DD-RSH-CAM on three of the defect's structures and on the perfect cell, with the atoms held. Those are the states that were stable in r²SCAN or might become so, and the hybrid hasn't tested any other charge. The valence-band top is the perfect cell's highest level, moved by r²SCAN's step from its k-point to the true top, and the gap of 3.5 eV is DD-RSH-CAM's by our DFT code. DD-RSH-CAM's share of exact exchange falls from 100% at short range to 19% at long range, which is the inverse of the crystal's electronic permittivity, and is half way between at 0.3 Å.", "As the Fermi level rises through the gap, the defect's charge goes from +3 to +2, then +1, then 0. (+3/+2) lies 0.82 eV above the valence-band top and 2.68 eV below the conduction-band bottom. (+2/+1) lies 1.27 eV above the valence-band top and 2.23 eV below the conduction-band bottom. (+1/0) isn't settled: at a charge of 0, its electron might trap itself in so polar a crystal, and no distortion that would trap it was calculated. It isn't known whether the defect can turn negative.", "Counting from the valence-band top, the study from r²SCAN's energies, in HSE06's gap of 2.8 eV, has (+3/+2) at 0.65 eV; (+2/+1) at 1.15 eV; (+1/0) not settled. That puts (+3/+2) 2.16 eV and (+2/+1) 1.65 eV below HSE06's conduction-band bottom.", "At a charge of +3, it has 3 O at 1.76 Å. At a charge of +2, with one unpaired electron, it has 3 O at 1.78 Å. At a charge of +1, it has 3 O at 1.79 Å.", "At a charge of +3, DD-RSH-CAM leaves a force of 1.1 eV/Å, net of any in the perfect cell, on an atom, so that state might gain up to some tenths of an eV by relaxing."]}, "run_times": {"this_property": ["Our DFT code, r²SCAN DFPT permittivity and Born charges with their ground state (4 atoms, 256 k-points, 256-point k-mesh for the density and further k-points of its own for the field's response): 8 s on 4 vCPUs (AMD EPYC).", "Our DFT code, RPA@r²SCAN dielectric matrix at one q-point with its ground state (4 atoms, 16 k-points, 395 empty bands, 150 eV screening cutoff): 2 s on 4 vCPUs (AMD EPYC).", "Our DFT code, DD-RSH-CAM single point (4 atoms, 256 k-points): 9 s on 16 vCPUs (AMD EPYC).", "Our DFT code, DD-RSH-CAM's screened stand-in single point with band energies (4 atoms, 256 k-points, bands at 2 k-points): 17 s on 16 vCPUs (AMD EPYC).", "Our DFT code, r²SCAN single point (4 atoms, 256 k-points): 3 s on 4 vCPUs (AMD EPYC).", "Our DFT code, HSE06 single point with band energies (4 atoms, 256 k-points, bands at 2 k-points): 15 s on 16 vCPUs (AMD EPYC).", "Our DFT code, r²SCAN single point with band energies (4 atoms, 400 k-points, bands at 4 k-points): 5 s on 4 vCPUs (AMD EPYC).", "Our DFT code, r²SCAN DFPT Γ-point phonons, permittivity and Born charges with their ground state (4 atoms, 256 k-points, 256-point k-mesh for the density and further k-points of its own for the field's response): 12 s on 4 vCPUs (AMD EPYC).", "pydefect, finite-size charge corrections, 12 runs: 2 to 3 s each on 4 vCPUs, summing to 28 s.", "Its runs, timed or not, include those on the perfect crystal, and the semilocal search for the defect's structures."]}}